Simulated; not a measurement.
{"formula": "FeSi", "space_group": "P2_13", "property": "sound speeds, the Debye temperature, and rough estimates of the thermal conductivity", "method": {"name": "Christoffel's equation for sound, starting from the crystal as relaxed in r²SCAN+D3", "program": "dft", "run_in": "r²SCAN+D3", "by_quantity": ["Debye temperature, longitudinal speed of sound, transverse speed of sound: r²SCAN+D3, from the elastic constants"], "in_general": "The elastic constants, from strained cells in the ground state's own method, give the speeds and the Debye temperature. Cahill's model gives the conductivity of a glass, and Slack's formula a rough one for the crystal, with no scattering calculated and the anharmonicity guessed from Poisson's ratio. In our test on 51 measured crystals, with r²SCAN's elastic constants, Slack's was typically off by a factor of 2.6, either way. The ground state's own program gives the stresses. Our own scripts fit the elastic constants to them, and apply the published formulas."}, "values": {"longitudinal_sound_speed_of_a_polycrystal_in_km/s": 8.58, "shear_sound_speed_of_a_polycrystal_in_km/s": 5.15, "Debye_mean_of_the_sound_speeds_in_km/s": 5.69, "highest_sound_speed_in_any_direction_in_km/s": 8.7, "lowest_sound_speed_in_any_direction_in_km/s": 4.92, "acoustic_impedance_of_a_polycrystal_in_MRayl": 56.8, "Debye_temperature_from_the_elastic_constants_in_K": 773, "least_lattice_thermal_conductivity_at_300_K_by_Cahill's_model_in_W/(m_K)": 1.55, "lattice_thermal_conductivity_at_300_K_by_Slack's_formula_in_W/(m_K)": 62.3}, "structure": {"cell": {"a": 4.383}, "sites": [["Fe", "4a", 0.1128, 0.1128, 0.1128], ["Si", "4a", 0.4086, 0.4086, 0.4086]], "relaxed_in": "r²SCAN+D3", "starting_structure": "a calculated one from the Materials Project"}, "notes_on_the_results": {"notes": ["Sound, from the elastic constants by the DFT code's r²SCAN+D3: in a polycrystal 8.58 km/s lengthwise and 5.15 in shear, from a bulk modulus of 254 GPa, a shear modulus of 175 GPa and a density of 6.62 g/cm³. Its acoustic impedance is 56.8 MRayl.", "The three waves' speeds in km/s are 8.40, 5.30 and 5.30 along a. Over all directions they range from 4.92 to 8.70.", "Debye temperature: 773 K, from a mean speed of 5.69 km/s, which is over the single crystal's directions and weights the slowest waves most.", "Cahill's model gives 1.55 W/(m K) at 300 K for the conductivity that its lattice would have as a glass, which is roughly the least that it could have.", "Slack's formula gives 62 W/(m K) at 300 K, for 8 atoms in the primitive cell and a Grüneisen parameter of 1.36, which is only guessed from Poisson's ratio, 0.22. No scattering of phonons was calculated."]}, "run_times": {"this_calculation": ["r²SCAN+D3 relaxation in a fixed cell for the elastic constants, 2 runs (8 atoms, 16×16×16 k-mesh): 4.3 min (4 steps) and 7.5 min (5 steps) on 16 vCPUs (Intel Xeon)."]}}